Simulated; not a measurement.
{"formula": "BaLaZnRuO6", "space_group": "P1", "property": "Bader charges", "method": {"name": "r²SCAN, with Bader's analysis of the density", "program": "our DFT code", "known_error": "In our tests on over 100 crystals, our DFT code's and VASP's mean charges of an element differed by 0.01 e in the median, and by about 0.3 e at most, in perchlorates, where our DFT code's match a calculation with all the electrons."}, "notes": ["A Bader charge is not an oxidation state: in a salt it's usually smaller, and in an alloy it also counts how the atoms share the space.", "Our own script averages the atoms' charges, and gives any maximum of the density on a bond between two like atoms of a non-metal or metalloid to those atoms.", "The remaining notes are on the crystal's structure and ground state.", "r²SCAN can choose the wrong magnetic order, or give one to a crystal that really has none."], "caution": "The crystal's structure or ground state is in some doubt; see the notes after the results.", "values": {"mean_charges_e": {"Ba": 1.58, "La": 2.17, "Zn": 1.4, "Ru": 2.06, "O": -1.2}, "mean_basin_volumes_Å3": {"Ba": 20.2, "La": 18.3, "Zn": 8.4, "Ru": 9.7, "O": 11.9}}, "structure": {"cell": {"a": 5.619, "b": 5.652, "c": 5.682, "alpha": 91.15, "beta": 119.58, "gamma": 119.59}, "sites": [["Ba", "1a", 0, 0, 0], ["La", "1a", 0.9838, 0.493, 0.4916], ["Zn", "1a", 0.4989, 0.2512, 0.7504], ["Ru", "1a", 0.5035, 0.7524, 0.252], ["O", "1a", 0.0211, 0.536, 0.0694], ["O", "1a", 0.4109, 0.4955, 0.9315], ["O", "1a", 0.5189, 0.4965, 0.4791], ["O", "1a", 0.5822, 1.0333, 0.5331], ["O", "1a", 0.5234, 0.0243, 0.0406], ["O", "1a", 0.9887, 0.9355, 0.4646]], "relaxed_in": "r²SCAN", "starting_structure": "a calculated one from the Materials Project"}, "ground_state": {"method": "r²SCAN", "program": "our DFT code", "energy_above_hull_meV_per_atom": 20, "magnetic_order": "antiferromagnetic"}, "repeats": [{"of": "Bader's analysis", "report": ["The program critic2 divided VASP's r²SCAN density of our DFT code's structure among the atoms by Bader's method.", "Bader charges, in e, as each element's mean: Ba +1.57, La +2.17, Zn +1.39, Ru +2.05 and O −1.20."]}], "notes_on_the_results": {"notes": ["The remaining notes are on the crystal's structure and ground state.", "Without a U, the gap in r²SCAN of a compound with moments on an open d shell can be several times too narrow.", "The ground state leaves out spin–orbit coupling, which is strong on Ru, and can change or remove the moments, and with them the order and any gap."]}, "run_times": {"this_property": ["Our DFT code, r²SCAN single point with Bader charges (20 atoms, 196 k-points, spin-polarised): 1.7 min on 16 vCPUs (AMD EPYC)."]}}